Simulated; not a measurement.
{"what": "The least recoil energy that knocks O off a surface, as in sputtering and in the ion step of plasma atomic layer etching", "surface": "bare amorphous InGaZnO₄", "kick": "It's given to the O atom, along the outward normal.", "series": "Other records change the material, its ending, the modifier, its coverage, the kicked atoms or the angle.", "method": "Born–Oppenheimer molecular dynamics in plane-wave PAW DFT, with r²SCAN in VASP, a cutoff of 400 eV and no dipole correction. It has Γ alone, Gaussian smearing of 0.08 eV, whose free energy it follows, and the PAW files Ga_d, H, In_d, O and Zn.", "search": "The kicked atoms are given one common velocity, and the rest start still, at 0 K. Velocity Verlet moves them on VASP's forces, with no thermostat and a time step that keeps each move under about 0.1 Å. As bonds stretch, the electrons are solved again from spin-polarised starts, and a lower state is taken. A trial near the threshold then goes back to about where that state became the lower. The energy that it still gains is added to the outward motion of the kicked atoms and their ligands. A trial ends once the leading atom has turned back, or has come clear, with whatever it carries, by 2.5 Å more than the covalent radii's sum and at least 4 Å, or by 0.8 Å less once it's over the whole slab and pulled by under 0.2 eV/Å. One that does neither in 1.6 ps or 700 steps, or that nears the slab's next image, counts as not leaving. One that is clear counts as leaving if it has energy to spare. That is its kinetic energy along the normal, less the binding that remains and the numerical drift of the total energy, of which a hot molecule, or one with atoms that weren't kicked, is charged only its rise's share. The binding comes from the slab and the fragment calculated apart, each neutral and as it stands. Kicks are tried until one that takes it off and one that doesn't lie within 6%. That assumes that a stronger kick never does less, which can fail where the atom runs into others or can take them with it. Where that seemed likely, a weaker kick was tried too.", "limits": "This is one site and one direction, and counts only the first flight. What leaves is taken to be neutral, and the electrons stay in their lowest state that was found. Their total spin is free to change, which a real flight may be too quick for, and would then cost more. There are no vibrations, which would spread the threshold, and no spin–orbit coupling, which would lower it for a heavy open-shell atom. It isn't the ion energy at which sputtering begins, since an ion passes on only part of its energy, and that has to be turned outwards.", "check_against_measurements": "Three thresholds in r²SCAN were checked against electron-beam damage. A threshold's largest part is the energy to free an atom, which was checked by 24 elements' cohesive energies, without zero-point or spin–orbit terms. In r²SCAN those are a mean of 0.36 eV (6%) off, and the differences between elements 0.51 eV (25%), of which 94% have the right sign. The three thresholds meet the marks that were set beforehand, and those differences miss theirs, of 20%. Neither check has a surface of this sort, so it's unchecked.", "slab": "Ga₁₂In₁₂Zn₁₂H₆O₅₁, over 116 Å². The slab was cut from a glass that the learned potential PET-MAD-S 1.6 quenched from the melt, and that r²SCAN+rVV10 relaxed to zero stress. Its lower part is held, and carries three split water molecules. That potential placed the water, and annealed the slab, and r²SCAN+rVV10 then chose among several forms. This is one patch of 1.2 nm² of one glass, whose sites differ from each other and from other patches'. Its lattice is r²SCAN+rVV10's, from our DFT code. Its free atoms were relaxed in r²SCAN in VASP, to a largest force of 0.04 eV/Å.", "threshold_in_r²SCAN": {"eV": 5.86, "between_eV": [5.72, 6.035], "found": "where the spare energy vanishes, by interpolation", "the_O_leaves_just_above_it_as": "O", "ratio_to_the_frozen_removal_energy": 1.05}, "the_kicked_atoms": {"about": "In r²SCAN, before the kick. Bonds are judged by distance, up to 1.25 times the covalent radii's sum, but none is counted between a compound's cations, and only one for an H on a non-metal. Bader's charges scatter by about 0.1 e between like atoms.", "kicked_mass_Da": 16.0, "depth_of_the_O_under_the_highest_atom_Å": 0.0, "bonds_to_the_rest_Å": {"O–In": [2.01], "O–Ga": [1.79]}, "Bader_charges_e": {"the_kicked_O": -1.15, "mean_of_the_atoms_that_hold_it": {"Ga": 1.84, "In": 1.8}}, "the_slab's_gap_on_these_k_points_eV": 2.02}, "frozen_removal_energy": {"about": "The energy to take the kicked atoms far away with every atom frozen, theirs and the slab's, as single points on the r²SCAN structure. The slab and the free atoms are each neutral, and each the lowest that a few starting spins led to. The other methods start from r²SCAN's electronic states, and only rVV10 has long-range dispersion. Nothing relaxes, so it's more than a desorption energy.", "eV": {"r²SCAN": 5.57, "r²SCAN+rVV10": 5.62, "PBEsol": 5.91, "RPBE": 5.13, "HSE06": 5.41}, "the_methods": "agree that it costs energy", "spread_eV": 0.78, "spread_%_of_r²SCAN's": 14.1, "moments_in_r²SCAN_μB": {"free O": 2, "the slab that is left": 0.0}}, "trials_in_r²SCAN": [{"kick_eV": 5.72, "outcome": "O comes clear, but would fall back", "after_fs": 99, "steps_calculated": 46, "highest_rise_Å": 2.64, "kinetic_energy_along_the_normal_eV": 0.05, "binding_that_remains_eV": 0.11, "spare_eV": -0.16, "gained_by_changes_of_spin_state_eV": 0.06, "drift_of_the_total_energy_%_of_the_kick": 1.7}, {"kick_eV": 6.035, "outcome": "O leaves", "after_fs": 68, "steps_calculated": 36, "highest_rise_Å": 2.65, "kinetic_energy_along_the_normal_eV": 0.4, "binding_that_remains_eV": 0.11, "spare_eV": 0.2, "gained_by_changes_of_spin_state_eV": 0.08, "drift_of_the_total_energy_%_of_the_kick": 1.5}, {"kick_eV": 8.094, "outcome": "O leaves", "after_fs": 39, "steps_calculated": 33, "highest_rise_Å": 2.66, "kinetic_energy_along_the_normal_eV": 2.56, "binding_that_remains_eV": 0.12, "spare_eV": 2.34, "gained_by_changes_of_spin_state_eV": 0.14, "drift_of_the_total_energy_%_of_the_kick": 1.1}], "the_slowest_flight_that_left": {"about": "In r²SCAN, after the kick of 6.035 eV. The rise, the kinetic energy and the pull are along the normal, for the centre of mass of the kicked atoms with any ligands that hung on them, less any that have broken away. Their moment is that within the PAW spheres, which hold only part of it.", "columns": ["fs", "rise_Å", "kinetic_energy_eV", "the_cell's_potential_energy_eV", "pull_back_eV_per_Å", "moment_μB"], "rows": [[6.61, 0.53, 4.39, 1.65, 4.9, 0.0], [15.31, 1.05, 1.8, 4.08, 4.67, 0.0], [27.83, 1.57, 1.06, 4.75, 1.21, 1.27], [44.16, 2.07, 0.61, 5.13, 0.6, 1.41], [62.16, 2.52, 0.43, 5.37, 0.26, 1.49]], "hardest_pull_eV_per_Å": 5.14, "at_a_rise_of_Å": 0.71, "as_O_comes_clear": {"angle_from_the_normal_deg": 23, "kinetic_energy_of_its_sideways_motion_eV": 0.07, "kinetic_energy_of_the_slab_eV": 0.24, "largest_move_of_an_atom_of_the_slab_Å": 0.32}}, "least_energy_of_a_particle_that_could_give_the_kick": {"about": "By the kinematics of one elastic head-on collision, from the r²SCAN threshold. They hold only for one direct hit from behind the atom, as by an electron that has crossed a thin foil, and aren't thresholds for a plasma's ions.", "an_ion_eV": {"He": 9.15, "Ne": 5.94, "Ar": 7.17, "Kr": 10.9, "Xe": 15.1}, "an_electron_keV": 41.1}, "tests_of_the_method": {"The frozen removal energy in r²SCAN on a shifted 2×2 mesh": {"eV": 5.71, "difference_eV": 0.14, "difference_%": 2.6}}, "structure": {"about": "In Å, with atoms counted from 0.", "cell": [[10.829, 0.0, 0.0], [0.318, 10.751, 0.0], [0.0, 0.0, 25.4]], "symbols": ["O", "O", "Zn", "Zn", "O", "In", "In", "O", "O", "O", "Zn", "O", "O", "In", "Ga", "Ga", "O", "O", "O", "O", "O", "Zn", "O", "In", "In", "O", "O", "O", "O", "In", "In", "O", "In", "Zn", "O", "Ga", "O", "Zn", "In", "O", "O", "O", "O", "Zn", "Ga", "O", "O", "Zn", "O", "O", "Ga", "O", "O", "O", "O", "O", "Ga", "Ga", "In", "Zn", "O", "Zn", "In", "In", "Ga", "O", "O", "O", "O", "Ga", "O", "O", "Zn", "O", "Zn", "O", "O", "O", "O", "O", "Ga", "O", "Ga", "Ga", "O", "H", "H", "O", "H", "H", "O", "H", "H"], "positions": [[8.868, 9.608, 3.05], [4.489, 2.702, 5.114], [3.717, 7.121, 3.902], [6.086, 3.032, 4.03], [6.423, 4.947, 3.963], [3.377, 4.463, 5.578], [2.622, 1.39, 5.402], [1.716, 3.176, 5.243], [3.888, 10.652, 4.162], [0.259, 7.92, 5.051], [0.766, 6.134, 4.088], [2.601, 5.678, 4.016], [10.501, 5.272, 5.447], [7.698, 0.346, 4.124], [4.83, 9.322, 5.173], [9.493, 8.29, 4.071], [5.386, 7.717, 4.442], [3.435, 8.628, 6.243], [8.09, 4.944, 6.619], [6.345, 10.305, 5.376], [8.415, 7.617, 5.45], [1.709, 9.127, 5.236], [9.246, 10.39, 5.787], [6.727, 6.307, 5.645], [10.23, 7.105, 6.838], [7.258, 2.042, 5.269], [2.184, 5.177, 7.183], [3.678, 0.929, 7.12], [9.913, 2.411, 6.734], [0.573, 3.853, 6.89], [2.353, 5.377, 9.242], [4.987, 5.459, 6.582], [7.68, 9.351, 6.783], [4.381, 7.154, 7.381], [0.994, 0.127, 5.881], [10.218, 0.599, 6.681], [0.605, 8.418, 7.993], [8.079, 2.971, 6.749], [5.629, 1.426, 6.6], [3.227, 7.307, 8.928], [10.423, 5.516, 8.2], [7.139, 5.666, 9.182], [6.286, 7.765, 7.385], [2.419, 8.978, 7.968], [10.213, 9.255, 9.095], [8.82, 8.297, 8.209], [6.571, 0.066, 8.022], [5.667, 4.56, 8.291], [2.871, 10.26, 9.295], [1.509, 2.48, 8.445], [2.933, 1.27, 8.798], [9.993, 0.3, 8.551], [4.251, 4.563, 9.631], [4.348, 1.684, 9.922], [6.467, 2.804, 7.964], [9.024, 3.418, 9.353], [8.679, 4.986, 8.438], [7.128, 7.528, 9.142], [6.395, 1.183, 9.69], [3.886, 8.468, 10.378], [2.53, 8.754, 11.713], [8.999, 0.112, 11.469], [1.952, 3.082, 12.296], [10.669, 2.054, 9.671], [4.692, 3.285, 10.893], [7.374, 7.853, 13.058], [8.347, 7.836, 10.608], [1.37, 1.511, 11.069], [10.443, 6.866, 12.542], [8.276, 3.39, 11.089], [7.439, 10.633, 11.275], [1.21, 4.72, 10.862], [0.839, 8.062, 11.892], [9.392, 1.944, 11.438], [1.897, 10.417, 11.009], [3.907, 3.329, 12.493], [6.535, 2.89, 10.972], [5.778, 8.382, 10.267], [8.85, 4.954, 11.903], [10.682, 9.592, 10.897], [8.582, 6.817, 12.161], [0.502, 3.872, 13.44], [7.004, 8.871, 11.581], [10.748, 5.05, 12.229], [10.09, 6.826, 2.95], [9.985, 6.903, 2.0], [9.552, 5.044, 5.396], [6.706, 1.677, 2.732], [6.159, 1.301, 2.038], [6.772, 5.285, 3.134], [2.513, 8.651, 3.381], [1.832, 8.44, 2.737], [3.297, 10.146, 3.561]], "held_atoms": [0, 1, 2, 3, 4, 5, 6, 7, 8, 9, 10, 11, 12, 13, 14, 15, 16, 17, 18, 19, 20, 21, 22, 23, 24, 25, 26, 27, 28, 29, 31, 32, 33, 34, 35, 37, 38, 42, 43, 54, 84, 85, 86, 87, 88, 89, 90, 91, 92], "kicked_atoms": [81], "direction_of_the_kick": [0, 0, 1], "moves_of_over_0.2_Å_by_the_end_of_the_trial_at_6.035_eV": {"In 62": [-0.13, 0.07, 0.15], "O 78": [0.04, -0.08, 0.18], "O 81": [0.38, 0.39, 2.65], "Ga 83": [0.09, -0.13, 0.28]}}, "run_times": ["r²SCAN relaxation in VASP (93 atoms): 1,812 s on 16 vCPUs (AMD EPYC).", "single point in VASP (r²SCAN), 7 runs (92 to 93 atoms): 231 to 956 s each on 16 vCPUs (AMD EPYC, Intel Xeon).", "single points of a free atom or molecule in VASP, in several spin states (r²SCAN) (1 atoms): 37 s on 16 vCPUs (AMD EPYC).", "a leg of a r²SCAN trajectory in VASP, 8 runs (93 atoms): 707 to 4,934 s each on 16 vCPUs (AMD EPYC).", "single points in VASP (r²SCAN, r²SCAN+rVV10, PBEsol, RPBE), 2 runs (92 to 93 atoms): 312 to 461 s each on 16 vCPUs (AMD EPYC).", "single points of a free atom or molecule in VASP, in several spin states (r²SCAN, r²SCAN+rVV10, PBEsol, RPBE) (1 atoms): 45 s on 16 vCPUs (AMD EPYC).", "r²SCAN single point in VASP, with Bader's charges by critic2 (93 atoms): 211 s on 16 vCPUs (AMD EPYC).", "single points in VASP (r²SCAN, HSE06), 2 runs (92 to 93 atoms): 1,003 to 1,097 s each on 16 vCPUs (AMD EPYC, Intel Xeon).", "single points of a free atom or molecule in VASP, in several spin states (r²SCAN, HSE06) (1 atoms): 55 s on 16 vCPUs (AMD EPYC)."]}